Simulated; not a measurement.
{"reaction": "TaF4Br → TaF3Br + F", "what": "Loss of F from bromotetrafluorotantalum as a radical, in the gas", "about": "Each species is calculated as one uncharged molecule in vacuum, in its lowest form found, whatever its form in a real solid, liquid or vapour. Molecules are chosen to fill series, and some have never been made.", "series": ["Loss of F from TaF4Z as a radical, in the gas"], "method": {"program": "The DFT code, in Gaussian basis sets, with all electrons and scalar relativity (X2C).", "structures": "Shapes, conformers and spins were searched with the learned potential OrbMol-v2. The lowest few of each spin were then relaxed in PBE0-D3(BJ), which also gave the harmonic vibrations. That used x2c-TZVPPall on C and H, and the energies' basis on other atoms.", "energies": "Single points on those structures, each with a search for lower electronic states, in x2c-TZVPPall (quadruple zeta from K on) with added diffuse functions, and with no counterpoise correction. Open shells are unrestricted, and so is a singlet where that lowers it. Each species has the spin that is lowest in ωB97M-V, which is the main method. ωB97M(2) is a double hybrid. Its second-order term can fail badly for a partly filled d shell, above all in the first row.", "CCSD(T)": "On restricted Hartree–Fock orbitals, in x2c-TZVPPall, plus MP2's change on going to x2c-QZVPPall with added diffuse functions. Hf to Hg instead have cc-pwCVTZ-PP and cc-pwCVQZ-PP, with core potentials. The valence is correlated, with any shells just under it, and the rest is frozen. It isn't extrapolated to a complete basis.", "thermal_terms": "An ideal gas at 1 bar, of rigid rotors with PBE0-D3(BJ)'s unscaled harmonic vibrations. The entropy of modes under about 100 cm⁻¹ is damped by Grimme's formula. Only one conformer counts, so entropies and free energies of floppy molecules are rough. All the methods share these terms, and the spin–orbit shift.", "charges_and_bond_orders": "Intrinsic charges and spin populations come from the DFT code's own form of intrinsic atomic orbitals, and bond orders are Wiberg–Mayer indices in similar orbitals.", "spin_orbit_coupling": "Its shift is that of self-consistent two-component PBE0, in a triple-zeta basis with spin–orbit core potentials on heavy atoms. A light degenerate radical has its first-order lowering instead, and a free F, Cl or Br atom has its hydride's shift plus that lowering (an atom's from the DFT code's built-in PBE atom)."}, "check_against_measurements": "On 30 measured transition metals' bond enthalpies (nearly all to F, Cl or methyl, and none of them to Zr or Hf), ωB97M-V is off by a mean of 18 kJ/mol (4.8%), and passes the marks that were set beforehand. Its changes between like molecules are 23% off, and 47 of the 49 clear ones have the right sign. The other methods' mean errors are PBE0-D3(BJ) 3.7%, r²SCAN-D4 6.2%, ωB97M(2) 5.3%, CCSD(T) 3.8% on 25. CCSD(T)'s leaves out 1 case with a free Cu atom or opposed spins, withheld by a rule made after this check showed that such values can be far off.", "check_of_the_search": "Of 139 random reactions that were searched again, with 2.5 times the effort and other random starts, 0 of 263 species and 2 of 32 saddles came out over 4 kJ/mol lower. The largest fall in a barrier was 41 kJ/mol (13%). The reaction enthalpies moved by a mean of 0.1 kJ/mol (0.04%). That leaves out 1 whose repeat hadn't ended.", "products_less_reactants": {"enthalpy_at_298_K_kJ_per_mol": {"ωB97M-V": 560.3, "PBE0-D3(BJ)": 553.5, "r²SCAN-D4": 575.4, "ωB97M(2)": 565.8, "CCSD(T)": 572.2}, "agreement": "The 5 values agree on its sign. They span 22 kJ/mol, or 4% of ωB97M-V's.", "its_parts_kJ_per_mol": {"ωB97M-V electronic energy": 567.4, "spin–orbit shift": -3.4, "PBE0-D3(BJ) zero-point energy": -7.4, "heating to 298 K": 3.7}, "PBE0-D3(BJ)_entropy_at_298_K_J_per_mol_K": 152, "ωB97M-V_Gibbs_energy_at_1_bar_kJ_per_mol": {"298 K": 515, "500 K": 483, "700 K": 452}, "D3(BJ)_dispersion's_part_of_PBE0's_value_kJ_per_mol": 2.7}, "the_broken_bond_in_PBE0-D3(BJ)": {"ligand": "F", "distances_Å": {"Ta–F": 1.871}, "bond_order": 0.81, "relaxed_force_constant_N_per_m": 447, "ligand's_intrinsic_charge_e": -0.47, "ligand's_Bader_charge_e": -0.67, "electronic_energy_to_part_the_unrelaxed_fragments_kJ_per_mol": 636, "their_relaxation_afterwards_kJ_per_mol": {"the rest": -75, "the ligand": 0}}, "ceilings_on_the_rate": {"method": "A rough ceiling, as no path was searched: the equilibrium constant, times the rate at which the two products would rejoin if every collision of hard spheres 5 Å across did so, and at most kT/h. A barrier to rejoining, a change of spin or the need to line up makes the real rate lower, perhaps by powers of ten. It's the forward rate alone, in the high-pressure limit, so a small molecule at a reactor's pressure can be far slower, and a surface far faster. The rates aren't checked against measurements, and an error of 10 kJ/mol changes one 8-fold at 300 °C. The methods share their entropies, whose error can be tenfold too, and isn't in the spread.", "200 °C": {"log10_of_the_rate_per_s": {"ωB97M-V": -43.9, "PBE0-D3(BJ)": -43.1, "r²SCAN-D4": -45.6, "ωB97M(2)": -44.5, "CCSD(T)": -45.2}, "spread_across_methods_in_powers_of_ten": 2.4, "in_ωB97M-V": {"set_by": "the products' parting", "ΔH_kJ_per_mol": 561, "log10_of_the_prefactor_of_exp(−ΔH/RT)_per_s": 18.0}}, "300 °C": {"log10_of_the_rate_per_s": {"ωB97M-V": -33.1, "PBE0-D3(BJ)": -32.5, "r²SCAN-D4": -34.5, "ωB97M(2)": -33.6, "CCSD(T)": -34.2}, "spread_across_methods_in_powers_of_ten": 2.0, "in_ωB97M-V": {"set_by": "the products' parting", "ΔH_kJ_per_mol": 561, "log10_of_the_prefactor_of_exp(−ΔH/RT)_per_s": 18.0}}, "400 °C": {"log10_of_the_rate_per_s": {"ωB97M-V": -25.5, "PBE0-D3(BJ)": -25.0, "r²SCAN-D4": -26.7, "ωB97M(2)": -26.0, "CCSD(T)": -26.5}, "spread_across_methods_in_powers_of_ten": 1.7, "in_ωB97M-V": {"set_by": "the products' parting", "ΔH_kJ_per_mol": 561, "log10_of_the_prefactor_of_exp(−ΔH/RT)_per_s": 18.0}}}, "species": [{"species": "TaF4Br", "name": "bromotetrafluorotantalum", "formula": "BrF4Ta", "spin": "singlet", "starts_relaxed": {"by the learned potential": 16, "by DFT, until clearly higher": 4}, "in_PBE0-D3(BJ)": {"bonds_to_the_centre": [{"ligand": "F", "count": 2, "distances_Å": {"Ta–F": 1.841}, "bond_order": 0.87, "relaxed_force_constant_N_per_m": 475, "ligand's_intrinsic_charge_e": -0.43}, {"ligand": "F", "count": 2, "distances_Å": {"Ta–F": 1.871}, "bond_order": 0.81, "relaxed_force_constant_N_per_m": 447, "ligand's_intrinsic_charge_e": -0.47}, {"ligand": "Br", "count": 1, "distances_Å": {"Ta–Br": 2.411}, "bond_order": 1.11, "relaxed_force_constant_N_per_m": 230, "ligand's_intrinsic_charge_e": -0.23}], "angles_degrees": {"Br–Ta–F": [94, 117], "F–Ta–F": [88, 126, 172]}, "centre's_charge_e": {"intrinsic": 2.03, "Bader": 3.07}, "dipole_moment_D": 1.07, "highest_filled_level_eV": -9.7, "orbital_gap_eV": 6.84, "zero_point_energy_kJ_per_mol": 25.8, "entropy_at_298_K_J_per_mol_K": 381, "strongest_harmonic_infrared_bands_[cm⁻¹,km/mol]": [[182, 19], [292, 47], [661, 254], [706, 163], [732, 85]], "atoms_Å": "Ta 0.000 0.000 0.000; F -1.082 -1.453 0.324; F -1.252 1.054 0.908; F 1.049 -1.102 -1.089; F -0.155 1.154 -1.426; Br 1.771 0.431 1.579"}}, {"species": "TaF3Br", "name": "bromotrifluorotantalum", "formula": "BrF3Ta", "spin": "doublet", "⟨S²⟩_in_ωB97M-V": 0.752, "starts_relaxed": {"by the learned potential": 16, "by DFT, until clearly higher": 5}, "in_PBE0-D3(BJ)": {"bonds_to_the_centre": [{"ligand": "F", "count": 3, "distances_Å": {"Ta–F": 1.855}, "bond_order": 0.86, "relaxed_force_constant_N_per_m": 467, "ligand's_intrinsic_charge_e": -0.45}, {"ligand": "Br", "count": 1, "distances_Å": {"Ta–Br": 2.43}, "bond_order": 1.06, "relaxed_force_constant_N_per_m": 229, "ligand's_intrinsic_charge_e": -0.3}], "angles_degrees": {"Br–Ta–F": [99, 134], "F–Ta–F": [97, 137]}, "centre's_charge_e": {"intrinsic": 1.68, "Bader": 2.54}, "centre's_intrinsic_spin_population": 0.95, "dipole_moment_D": 0.36, "highest_filled_level_eV": -6.34, "orbital_gap_eV": 3.84, "zero_point_energy_kJ_per_mol": 18.4, "entropy_at_298_K_J_per_mol_K": 374, "strongest_harmonic_infrared_bands_[cm⁻¹,km/mol]": [[152, 19], [267, 38], [671, 105], [680, 180], [702, 81]], "atoms_Å": "Ta 0.000 0.000 0.000; F 0.089 1.762 -0.574; F -1.317 0.243 1.283; F 1.822 -0.346 -0.038; Br -0.806 -2.067 -0.990"}}, {"species": "F", "name": "fluorine atom", "formula": "F", "smiles": "[F]", "spin": "doublet", "⟨S²⟩_in_ωB97M-V": 0.752}], "run_times": ["search over shapes, conformers and spins, with the learned potential OrbMol-v2, 2 runs (5 to 6 atoms): 22 to 23 s each on 4 vCPUs (AMD EPYC).", "PBE0-D3(BJ) relaxations and vibrations, in the DFT code, 3 runs (1 to 6 atoms): 4 to 2,035 s each on 4 vCPUs (AMD EPYC).", "single points in four functionals, with PBE0's charges and bond orders, in the DFT code, 3 runs (1 to 6 atoms): 3 to 186 s each on 4 vCPUs (AMD EPYC).", "PBE0 single points without and with spin–orbit coupling, in the DFT code, 3 runs (2 to 6 atoms): 3 to 43 s each on 4 vCPUs (AMD EPYC).", "CCSD(T) in a triple-zeta basis, and MP2 in a quadruple-zeta one, in the DFT code, 2 runs (5 to 6 atoms): 74 to 276 s each on 16 vCPUs (AMD EPYC).", "CCSD(T) in a triple-zeta basis, and MP2 in a quadruple-zeta one, in the DFT code (1 atoms): 4 s on 4 vCPUs (AMD EPYC).", "PBE0-D3(BJ) single points of the two unrelaxed fragments, in the DFT code (5 atoms): 24 s on 4 vCPUs (AMD EPYC)."]}